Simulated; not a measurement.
{"formula": "TaRu2Te6", "space_group": "C2/m", "property": "relaxed structure and formation energy", "method": {"name": "r²SCAN+rVV10", "program": "dft", "known_error": "On layered crystals in our tests, it missed measured formation enthalpies by 0.08 eV per atom and volumes by 1.9% on average. Its competing phases and elements may have used any of our builds. Put on one zero, their energies agreed within 0.13 meV per atom in nine of ten, but about one magnetic run in fifty ended in another state."}, "notes": ["A learned potential took the relaxation's first steps, and DFT finished it. No distortion of lower symmetry was looked for, except any that an order of spins or orbitals brings, so the crystal may be unstable against one.", "The values with spin–orbit coupling rest on a further run, with no atom moved and the spins started along c. All the others leave it out.", "The hull is built from a list of measured and predicted phases of these elements, in the same method. Most of those were relaxed by a learned potential and then loosely by DFT, which in a few left the potential's cell as it was.", "In our tests the cohesive energies of 22 transition metals missed by 0.4 eV per atom on average, and a compound carries its elements' errors in proportion.", "The states at the Fermi level are averaged over about 0.1 eV.", "A label such as Te1 counts that element's sites, in the structure's order.", "The formation energy is relative to hcp Ru, bcc Ta and trigonal Te.", "Our list of phases has no other structure of this formula, so none was compared."], "caution": "Some of these results are doubtful; see the notes after them.", "structure": {"cell": {"a": 14.239, "b": 3.756, "c": 10.38, "beta": 122.48}, "sites": [["Ru", "4i", 0.3598, 0, 0.7076], ["Ta", "2a", 0, 0, 0], ["Te", "4i", 0.0013, 0, 0.2689], ["Te", "4i", 0.3001, 0, 0.4106], ["Te", "4i", 0.3305, 0, 0.9314]], "relaxed_in": "r²SCAN+rVV10", "before_relaxation": {"source": "a calculated one from the Open Quantum Materials Database", "space_group": "C2/m", "cell": {"a": 15.243, "b": 3.78, "c": 9.643, "beta": 118.8}, "sites": [["Ru", "4i", 0.3607, 0, 0.7067], ["Ta", "2a", 0, 0, 0], ["Te", "4i", 0.0205, 0, 0.3042], ["Te", "4i", 0.2834, 0, 0.3837], ["Te", "4i", 0.3519, 0, 0.969]]}}, "values": {"formation_energy_eV_per_atom": -0.293, "energy_above_hull_meV_per_atom": 125, "cohesive_energy_eV_per_atom": 4.38, "band_gap_eV": 0.0, "states_at_fermi_level_per_eV_per_atom": 0.59, "unenhanced_sommerfeld_coefficient_mJ_per_K2_per_mol_of_atoms": 1.39, "density_g_per_cm3": 8.15, "volume_Å3_per_atom": 26.02, "magnetic_order": "ferromagnetic", "kind_of_order_is_decided_in_this_method": false, "net_moment_μB_per_formula_unit": 0.39, "formation_energy_with_spin_orbit_eV_per_atom": -0.289, "band_gap_with_spin_orbit_eV": 0.0, "dimensions_of_bonding": 2, "is_polar": false, "nearest_neighbours_Å": {"Ru–Te": 2.57, "Ta–Te": 2.78}, "neighbours": {"Ru": "6 Te at 2.57 to 2.72 Å and 2 Ta at 3.20 Å [RuTe₆ octahedron, angles 79 to 113°]", "Ta": "6 Te (2 at 2.78 and 4 at 2.83 Å) and 4 Ru at 3.20 Å [TaTe₆ octahedron, angles 78 to 102°]", "Te1": "2 Ru at 2.64 Å and 1 Ta at 2.78 Å", "Te2": "3 Ru (2 at 2.69 and 1 at 2.72 Å)", "Te3": "1 Ru at 2.57 Å and 2 Ta at 2.83 Å"}, "shortest_distances_of_other_pairs_Å": {"Ru–Ru": 3.76, "Ta–Ta": 3.76}, "lowest_mixture_of_other_formulas": [{"formula": "RuTe2", "space_group": "Pnnm", "share_of_atoms": 0.667, "formation_energy_eV_per_atom": -0.413, "structure_is_from": "the Materials Project"}, {"formula": "TaTe2", "space_group": "C2/m", "share_of_atoms": 0.333, "formation_energy_eV_per_atom": -0.428, "structure_is_from": "the Materials Project"}], "energy_above_that_mixture_meV_per_atom": 125}, "notes_on_the_results": {"notes": ["Through its 6 Te, Ru shares edges with 4 Ru and 2 Ta. Through its 6 Te, Ta shares edges with 4 Ru and 2 Ta.", "The strongest bonds, judged by their lengths, form layers, and the shortest contact between those is Te–Te at 3.78 Å.", "The magnetic order is undecided, since the lowest states are too close to rank with confidence. DFT often gives a metal weak moments that the real one lacks, so this one's may not be real.", "Its states at the Fermi level have no value with spin–orbit coupling, since the ground state and the further runs with it and without it don't all have the same net moment, which may or may not be the coupling's doing."]}, "run_times": {"relaxation_and_ground_state": ["The learned potential PET-MAD, first guess at the structure, which DFT may not use (9 atoms): 13 s on 4 vCPUs (AMD EPYC).", "r²SCAN+rVV10 single point (9 atoms, 48 k-points, spin-polarised): 24 s on 4 vCPUs (Intel Xeon).", "r²SCAN+rVV10 single point, 11 runs (light settings): from 7 s (9 atoms, 225 k-points) to 2.2 min (18 atoms, 120 k-points, spin-polarised) on 16 vCPUs, summing to 5.9 min.", "r²SCAN+rVV10 relaxation, 4 runs (9 atoms): from 28 s (432 k-points, 5 steps) to 53 s (180 k-points, spin-polarised, 12 steps) on 16 vCPUs (AMD EPYC), summing to 2.8 min.", "r²SCAN+rVV10 single point with band energies (9 atoms, 432 k-points, bands at 283 k-points, spin-polarised): 37 s on 16 vCPUs (AMD EPYC).", "r²SCAN+rVV10 single point with density of states, 2 runs (9 atoms, 108 k-points, 864-point k-mesh for the density of states, spin-polarised): 28 to 29 s each on 16 vCPUs (AMD EPYC).", "r²SCAN+rVV10+SOC single point with density of states (9 atoms, 108 k-points, 864-point k-mesh for the density of states): 86 s on 16 vCPUs (AMD EPYC).", "Together these used 3.2 vCPU-hours."]}}